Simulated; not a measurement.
{"formula": "TiNi4Zn3", "space_group": "Pmma", "property": "electric field gradients and quadrupole couplings", "method": {"name": "r²SCAN", "program": "our DFT code", "known_error": "In our tests on 74 crystals, 83 quadrupole couplings of various elements lay typically 10% from the measured ones, and within 25% four times in five, though small ones can be far off."}, "notes": ["The gradients are for atoms at rest. Vzz is the tensor's principal value of largest size. A coupling is the size of eQVzz/h, for the isotope's tabulated quadrupole moment Q (Stone, IAEA, INDC(NDS)-0833, 2021). A site's number counts its element's sites in the structure's order."], "caution": "Some of these results are doubtful; see the notes after them.", "structure": {"cell": {"a": 8.348, "b": 5.389, "c": 4.246}, "sites": [["Ti", "2a", 0, 0, 0], ["Ni", "4h", 0, 0.2544, 0.5], ["Ni", "4k", 0.25, 0.2566, 0.0872], ["Zn", "2b", 0, 0.5, 0], ["Zn", "2e", 0.25, 0, 0.5708], ["Zn", "2f", 0.25, 0.5, 0.5827]], "relaxed_in": "r²SCAN", "starting_structure": "a calculated one from the Alexandria database"}, "values": {"sites": {"Ti": {"Vzz_1e21_V_per_m2": -0.71, "asymmetry": 0.01, "isotope": "49Ti", "quadrupole_coupling_size_MHz": 4.26, "highest_NQR_line_MHz": 0.913}, "Ni1": {"Vzz_1e21_V_per_m2": 3.55, "asymmetry": 0.93, "isotope": "61Ni", "quadrupole_coupling_size_MHz": 13.9, "highest_NQR_line_MHz": 7.89}, "Ni2": {"Vzz_1e21_V_per_m2": -2.91, "asymmetry": 0.81, "isotope": "61Ni", "quadrupole_coupling_size_MHz": 11.4, "highest_NQR_line_MHz": 6.31}, "Zn1": {"Vzz_1e21_V_per_m2": -1.59, "asymmetry": 0.77, "Vzz_axis": "at 44° to its shortest bond (to Ni)", "isotope": "67Zn", "quadrupole_coupling_size_MHz": 4.7, "highest_NQR_line_MHz": 1.29}, "Zn2": {"Vzz_1e21_V_per_m2": 2.39, "asymmetry": 0.01, "Vzz_axis": "along b (towards a neighbouring Zn)", "isotope": "67Zn", "quadrupole_coupling_size_MHz": 7.04, "highest_NQR_line_MHz": 2.11}, "Zn3": {"Vzz_1e21_V_per_m2": 1.26, "asymmetry": 0.49, "Vzz_axis": "along b (towards a neighbouring Zn)", "isotope": "67Zn", "quadrupole_coupling_size_MHz": 3.71, "highest_NQR_line_MHz": 1.07}}}, "ground_state": {"method": "r²SCAN", "program": "our DFT code", "energy_above_hull_meV_per_atom": 16, "magnetic_order": "none"}, "notes_on_the_results": {"notes": ["The gradient at Ni1 and Ni2 is less sure than the known error says. In our repeats of gradients over 0.3 × 10²¹ V/m² that passed our other checks, our DFT code's and VASP's sizes differed by over a quarter at 17 of 48 sites of Ni and 12 of 44 of Ir, against 4% of all others.", "At Ti, Ni1 and Ni2, a coarser mesh of k-points may change the gradient by up to a quarter, or by 0.04 × 10²¹ V/m² where it is small.", "Where the asymmetry is near 1, Vzz's sign and axis say little."]}, "run_times": {"this_property": ["Our DFT code, r²SCAN single point with electric field gradients, 2 runs (16 atoms): 25 s (480 k-points) and 53 s (990 k-points) on 16 vCPUs (Intel Xeon)."]}}